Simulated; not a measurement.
{"property": "binding energies and charge levels of a defect pair", "host": "wurtzite ZnO", "formula": "ZnO", "space_group": "P6_3mc", "defect": "Na on a site of Zn next to Si on a site of Zn", "symbol": "Na_Zn–Si_Zn", "method": "The defects' values and the gaps are calculated by DFT, and not measured. The main ones are the hybrid HSE06's, with PBE0's and r²SCAN's beside them where those were obtained. The program is the DFT code, a plane-wave PAW code, at 420 eV, with one mean-value k-point in each supercell. In every functional the cell is held at r²SCAN's lattice, and the host's sites and the distances between them are r²SCAN's. At each charge r²SCAN relaxed many starts in the small cell (sites, bonds made or broken, spins and random moves), and the best of those in the main cell. HSE06 then relaxed the best few at the charges that might be stable, with further starts where a carrier might settle on one atom. PBE0, whose gap is wider, relaxed HSE06's lowest states again. Charged cells have Kumagai and Oba's correction (Phys. Rev. B 89, 195205), by our own code, with the static permittivity. Band edges are the perfect crystal's in the same functional, a hybrid's from a coarse mesh plus r²SCAN's change to a fine one, and they aren't shifted to the measured gap. As a check of the size, r²SCAN's lowest structures were relaxed again in the large cell. There is no spin–orbit coupling, dispersion term or vibrational energy. Each run's spin is collinear and fixed. Open shells with no net spin were tried only on dangling bonds in a covalent crystal, or where some moments had turned over by themselves. Holes on separate anions were mostly tried only with parallel spins, so their net spin is undecided.", "known_error": "Against 60 measured levels of pairs, most of them in Si and none a deep one in an oxide, this method's HSE06 missed by 0.09 eV on average and by at most 0.42, so close levels or spins may be in the wrong order, and 14 of the 60 came out metastable or at or beyond a band's edge. Against 18 measured binding energies HSE06 missed by 0.21 eV on average and by at most 0.74, nearly always binding too strongly. Other functionals' values weren't checked against measurements. Levels in wide-gap oxides and nitrides are probably less sure, since they move with the share of exact exchange. The large cell moved about 95% of r²SCAN's levels and bindings by 0.09 eV or less, though it tends to move a layered host's further. Searching 61 defects again, with three times the random moves, found a lower state in HSE06 for 5 of them, by 0.2 to 0.5 eV, and at 7 of 183 stable charges.", "definitions": "The two parts are nearest neighbours of their kinds of site, and an interstitial lies beside its partner or on an atom beside it. A binding energy is the separate parts' energy less the pair's, so it's positive where they attract. At a fixed charge the parts share it in the cheapest way that their counted states allow, which may leave a hole (h⁺) or an electron (e⁻) to the crystal. At a given Fermi level each has its own stable charge, and electrons come and go at that level. A neutral defect is the lowest of its neutral state and its charged ones with their carriers given to the crystal, at the band's edge or self-trapped. Each charge has the lowest sites, shape and spin that were found for it, so a level may join states on unlike sites. Levels are thermodynamic. Stable charges, structures and unlabelled values are HSE06's. A level at or just beyond an edge is of a localised state, and may lie inside the real gap, above all where HSE06's is too narrow. Another functional's values are for the same charges, from its own valence band, and may lie outside its own gap. They're left out where no such state was obtained in it, or its lowest isn't counted. A state isn't counted if a carrier has over 30% of its weight spread on the far half of the atoms, so shallow, hydrogen-like levels are missing, and such a donor or acceptor shows as charged across the gap. Nor is one in which the host breaks down at an extreme charge, by joining its anions with more holes than the parts bring or by further atoms leaving their sites, though most that have a milder charge's shape do count, as do most pairs with v_O at +2. Such states weren't searched in full. A state's energy is its cell's less the perfect cell's, with its electrons exchanged at the valence band's top and no reservoir for its atoms. Its nearest atoms are in Å from its middle. An atom's moment is the spin in its share of the cell, which can be a neighbour's dangling bond's. A small v is a vacancy.", "notes_with_values_in_HSE06_unless_they_name_another_method": ["Some of these results are doubtful; see the notes after them."], "band_gap_eV": {"HSE06": 2.53, "PBE0": 3.21, "r2SCAN": 1.24}, "binding_energies": {"at_fixed_charge": [{"reaction": "Na_Zn(-1) + Si_Zn(+2) → Na_Zn–Si_Zn(+1)", "binding_eV": {"HSE06": 1.14, "PBE0": 1.14, "r2SCAN": 1.11, "r2SCAN_in_the_large_cell": 1.08}}], "by_fermi_level_in_HSE06": [{"fermi_level": "the valence band's top", "reaction": "Na_Zn(-1) + Si_Zn(+2) → Na_Zn–Si_Zn(+1)", "binding_eV": {"HSE06": 1.14}}, {"fermi_level": "mid-gap", "reaction": "Na_Zn(-1) + Si_Zn(+2) → Na_Zn–Si_Zn(+1)", "binding_eV": {"HSE06": 1.14}}, {"fermi_level": "the conduction band's bottom", "reaction": "Na_Zn(-1) + Si_Zn(+2) → Na_Zn–Si_Zn(+1)", "binding_eV": {"HSE06": 1.14}}], "between_neutral_defects_in_HSE06": {"binding_eV": {"HSE06": 3.67}, "with_their_carriers_in_the_crystal": ["Na_Zn–Si_Zn(+1)", "Na_Zn(-1)", "Si_Zn(+2)"]}, "further_apart_in_r2SCAN": {"charge": 1, "about": "Some pairings beyond nearest neighbours, on the nearest pair's kinds of site, each relaxed once at its spin, with no search. A negative energy means that it's bound more strongly.", "pairings": [{"sites_apart_Å": 4.56, "energy_above_the_nearest_pair_eV": {"r2SCAN": 0.39}}, {"sites_apart_Å": 4.56, "energy_above_the_nearest_pair_eV": {"r2SCAN": 0.41}}, {"sites_apart_Å": 4.56, "energy_above_the_nearest_pair_eV": {"r2SCAN": 0.42}}]}}, "stable_charges_in_HSE06": [1], "charge_transition_levels": [], "parts_alone": {"Na_Zn": {"stable_charges_in_HSE06": [-1], "charge_transition_levels": []}, "Si_Zn": {"stable_charges_in_HSE06": [2], "charge_transition_levels": []}}, "states": [{"method": "HSE06", "charge": 1, "stable_for_fermi_levels_eV": [0.0, 2.53], "net_spin_μB": 0, "structure": "One Na lies on a 4-fold site of Zn, with 4 O at 2.16 to 2.27 Å. One Si lies on a 4-fold site of Zn, with 4 O at 1.63 to 1.66 Å. Those two atoms are 3.29 Å apart.", "energy_eV": {"HSE06": 4509.8}, "of_which_Kumagai_Oba_correction_eV": 0.126, "nearest_atoms": ["Na -1.65 0.00 -0.01", "Si 1.65 0.00 0.01", "O 0.38 -0.85 -0.57", "O 1.62 1.57 -0.52", "O 3.04 -0.75 -0.50", "O 1.62 0.01 1.67", "O -3.43 -1.02 -0.67", "O -1.64 2.06 -0.67", "O -1.63 0.03 2.18"], "next_state_found": {"method": "HSE06", "higher_by_eV": {"HSE06": 0.05}, "net_spin_μB": 0, "structure": "One Na lies on a 4-fold site of Zn, with 4 O at 2.16 to 2.28 Å. One Si lies on a 4-fold site of Zn, with 4 O at 1.63 to 1.67 Å. Those two atoms are 3.29 Å apart."}}], "search": {"charges_tried": [-1, 0, 1, 2], "r2SCAN_relaxations_in_the_small_cell": 159, "r2SCAN_relaxations_in_the_main_cell": 5, "HSE06_relaxations": 6}, "host_crystal": {"lattice": "relaxed in r²SCAN", "primitive_cell_Å": ["3.2351 0.0000 0.0000", "-1.6176 2.8017 0.0000", "0.0000 0.0000 5.2112"], "atoms_Å": ["Zn 0.0000 1.8678 5.2096", "Zn 1.6176 0.9339 2.6040", "O 0.0000 1.8678 1.9767", "O 1.6176 0.9339 4.5823"], "static_permittivity_in_r2SCAN_xx_yy_zz": [8.8, 8.8, 9.7], "supercells": {"small": {"atoms": 72, "nearest_image_Å": 10}, "main": {"atoms": 140, "nearest_image_Å": 12.4, "matrix": [[2, 4, -1], [1, -3, -1], [-4, -3, -1]], "k_point": [0.23, -0.23, 0.25]}, "large": {"atoms": 280, "nearest_image_Å": 16}}}, "notes_on_the_results": {"notes_with_values_in_HSE06_unless_they_name_another_method": ["Na_Zn(+1) has a state whose carrier is too diffuse for this cell (37% of it is on the far half of the atoms), which isn't counted. As the cell gives it, it would be stable by up to 0.08 eV, so a level near that band may be missing.", "Na_Zn(0) has a state whose carrier is too diffuse for this cell (36% of it is on the far half of the atoms), which isn't counted. As the cell gives it, it would be stable by up to 0.20 eV, so a level near that band may be missing.", "HSE06 localised no hole on Na_Zn, so a deep level is probably missing. Published DFT with a correction for holes (Lany and Zunger, 2009, arXiv:0905.0018) puts the hole on one O, and (0/-1) at 0.79 eV above the valence band. If so, bindings between neutral defects or at a Fermi level under that one may be off by up to that much."]}, "run_times": ["search of many r²SCAN relaxations, four at a time, in the small cell, 7 runs (72 atoms): 465 to 1,064 s each on 16 vCPUs (AMD EPYC).", "r²SCAN relaxation, in the main cell, 10 runs: 40 to 121 s each on 8 vCPUs (AMD EPYC, Intel Xeon).", "HSE06 band edges, in the primitive cell (4 atoms): 8 s on 32 vCPUs (AMD EPYC).", "r²SCAN band edges, in the primitive cell, 2 runs (4 atoms): 5 to 10 s each on 32 vCPUs (AMD EPYC).", "HSE06 relaxation, in the main cell, 7 runs: 5 to 26 s each on one H100.", "r²SCAN relaxation, in the large cell: 57 s on 32 vCPUs (AMD EPYC).", "r²SCAN relaxation, in the large cell: 6 s on one H100.", "PBE0 relaxation, in the main cell, 2 runs: 5 to 6 s each on one H100.", "PBE0 band edges, in the primitive cell (4 atoms): 7 s on 32 vCPUs (AMD EPYC)."]}